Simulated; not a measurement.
{"case": "Mg in place of Ge or Si at the interface of Si₀.₇₅Ge₀.₂₅ on Si(110)", "method": "The results below are calculated by density functional theory, and not measured. Each follows the name of its functional. The learned potential PET-MAD relaxed 206 starting structures. From its lowest and displacements of the best, r²SCAN in our DFT code (PAW, 500 eV, Gaussian smearing of 0.1 eV) relaxed 37 to 0.02 eV/Å on a shifted 3×3 k-mesh, and gave the listed sites' values on 7×7. The cell keeps the clean superlattice's size. HSE06, also in our DFT code, ran on the whole cell at r²SCAN's structures. Its value is its difference from r²SCAN on 2×2, added to r²SCAN's. Taking that on 2×2 with another shift instead moves the energies and shifts that are given by up to 0.07 eV. Band edges are the bulk crystal's in the same functional, placed in the cell by the potential at its atoms. A site has spin only where a moment is given, but HSE06 also allows it on the others that have no wide gap. Nothing has spin–orbit coupling.", "check_against_measurements": "Eight partition energies, of B, P and As between Si or Ge and SiGe and of Be and Zn at junctions on GaAs and InP, were compared with values worked out from measured concentrations, after scaling to the measured alloy where that differed. r²SCAN had the preferred side right in all eight and missed them by 0.05 eV (root mean square), and HSE06 by 0.07 eV, against 0.12 eV for guessing no preference. Arsenic was tested only against Ge, and the values on Si are means over two ordered alloys, of which that with 25% Ge gave P no preference. No measurement tested the segregation energies to the interface itself, the shifts, the offsets, any interstitial, any other dopant or host, or any other sort of junction.", "numerical_checks": "In 13 cases at such junctions, r²SCAN single points in VASP came within 0.02 eV of our DFT code's for one segregation energy each and any shift, and a finer k-mesh moved those by up to 0.02 eV. A longer search found no lower site for that energy. In eight more, with Li, Na, Cu, Br, Tl, Pb, Sc and Cd, r²SCAN in VASP came within 0.03 eV.", "limits": "This is one ordered interface at 0 K, with one dopant atom in each cell. It has no steps, dislocations, vacancies, clusters or second phases, which can dominate a real sample, and nothing tests whether so much of the dopant would dissolve.", "interface": "Calculated figures here are r²SCAN's, unless another method is named. The cell is a coherent (110) superlattice of 27 Å of Si and 27 Å of Si₀.₇₅Ge₀.₂₅, in the diamond structure, at r²SCAN's lattice constant of Si (a = 5.444 Å). The Si₀.₇₅Ge₀.₂₅ is compressed by 0.9% in the plane. The Si₀.₇₅Ge₀.₂₅ is an ordered stand-in for the random alloy, in which every atom has one Ge and three Si neighbours. The atoms and the period were relaxed in r²SCAN from the ideal lattice's sites. No intermixed or stepped interface was tried, and there are no dislocations.", "definitions": "The segregation energy is that of the cell with Mg on the lowest site found at the interface, less that with it on the lowest found in one side's interior, both in place of Ge or Si. It is negative where the dopant prefers the interface, which reaches from about 5.0 Å under the boundary to 3.9 Å over it. The boundary is the height at which Si, below, meets Si₀.₇₅Ge₀.₂₅. The energies in sites count from that lowest site at the interface. Every cell is neutral and has one dopant, so in an interior too the dopants form a sheet. Its carriers can pass to the other side, 1 to 2 nm away, so that reference isn't a bulk crystal's at a set Fermi level. The shift is the rise that the dopant gives to the bands of Si₀.₇₅Ge₀.₂₅ against those of Si, from the electrostatic potential at each side's deep atoms, followed along its slope to the boundary. Only one of the cell's two interfaces is doped. An offset is the edge of Si₀.₇₅Ge₀.₂₅ less that of Si. Mg was also tried as an interstitial, with DFT only where the potential put that near the lowest. Sites that replace different atoms are compared at the chemical potentials that the crystals Si and Si₃Ge set.", "warnings": ["There is no value at a lower density, so how far the results are from a lone dopant's is untested.", "The alloy is one ordered arrangement. In r²SCAN two such alloys on Si departed from a steady trend with Ge by about 0.1 eV in the conduction offset and 0.06 eV in donors' energies, so smaller values needn't have a random alloy's sign.", "Some of these results are doubtful; see the notes after them."], "dopant_density_in_1e14_per_cm2": 1.19, "segregation_energy_eV": {"from the interior of Si": {"r2SCAN": -0.2, "HSE06": -0.26}, "from the interior of Si₀.₇₅Ge₀.₂₅": {"r2SCAN": 0.04, "HSE06": 0.04}}, "band_offset_shift_eV": {"r2SCAN": null, "HSE06": null}, "lowest_site_at_the_interface": {"relaxed_in": "r2SCAN", "place": "the second atomic layer of Si₀.₇₅Ge₀.₂₅", "sort": "in place of Si", "height_over_the_boundary_A": 2.9, "neighbours": "3 Si at 2.52 to 2.57 Å and 1 Ge at 2.57 Å", "replaces_atom": 123}, "partition_energy_eV": {"inside Si₀.₇₅Ge₀.₂₅ less inside Si": {"r2SCAN": -0.24, "HSE06": -0.3}}, "band_offsets_eV": {"r2SCAN": {"clean": {"valence": 0.18, "conduction": -0.09}}, "HSE06": {"clean": {"valence": 0.2, "conduction": -0.09}}}, "over_all_sorts_of_site_in_r2SCAN": {"lowest_sort": {"at the interface": "as an interstitial", "inside Si": "as an interstitial", "inside Si₀.₇₅Ge₀.₂₅": "as an interstitial"}, "segregation_energy_eV": {"from the interior of Si": 0.01, "from the interior of Si₀.₇₅Ge₀.₂₅": 0.06}, "band_offset_shift_eV": null}, "sites": [{"relaxed_in": "r2SCAN", "place": "the interior of Si", "sort": "as an interstitial", "height_over_the_boundary_A": -14.4, "neighbours": "10 Si at 2.51 to 2.78 Å", "counts_as_the_interface": false, "energy_eV": {"r2SCAN": -0.03}}, {"relaxed_in": "r2SCAN", "place": "the interior of Si", "sort": "in place of Si", "height_over_the_boundary_A": -14.4, "neighbours": "4 Si at 2.56 to 2.57 Å", "replaces_atom": 49, "moment_muB": {"r2SCAN": 1.2}, "counts_as_the_interface": false, "energy_eV": {"r2SCAN": 0.2, "HSE06": 0.26}}, {"relaxed_in": "r2SCAN", "place": "the fifth atomic layer of Si", "sort": "in place of Si", "height_over_the_boundary_A": -8.7, "neighbours": "4 Si at 2.56 to 2.57 Å", "replaces_atom": 73, "moment_muB": {"r2SCAN": 1.3}, "counts_as_the_interface": false, "energy_eV": {"r2SCAN": 0.2}}, {"relaxed_in": "r2SCAN", "place": "the interface", "sort": "as an interstitial", "height_over_the_boundary_A": -4.8, "neighbours": "10 Si at 2.50 to 2.78 Å", "counts_as_the_interface": true, "energy_eV": {"r2SCAN": -0.02}, "band_offset_shift_eV": {"r2SCAN": null}}, {"relaxed_in": "r2SCAN", "place": "the third atomic layer of Si", "sort": "in place of Si", "height_over_the_boundary_A": -4.8, "neighbours": "4 Si at 2.56 to 2.57 Å", "replaces_atom": 91, "moment_muB": {"r2SCAN": 1.0}, "counts_as_the_interface": true, "energy_eV": {"r2SCAN": 0.18}, "band_offset_shift_eV": {"r2SCAN": null}}, {"relaxed_in": "r2SCAN", "place": "the first atomic layer of Si", "sort": "in place of Si", "height_over_the_boundary_A": -1.0, "neighbours": "1 Ge at 2.55 Å and 3 Si at 2.55 to 2.57 Å", "replaces_atom": 105, "moment_muB": {"r2SCAN": 0.9}, "counts_as_the_interface": true, "energy_eV": {"r2SCAN": 0.03}, "band_offset_shift_eV": {"r2SCAN": null}}, {"relaxed_in": "r2SCAN", "place": "the interface", "sort": "as an interstitial", "height_over_the_boundary_A": -0.9, "neighbours": "9 Si at 2.51 to 2.79 Å and 1 Ge at 2.76 Å", "counts_as_the_interface": true, "energy_eV": {"r2SCAN": -0.02, "HSE06": 0.02}, "band_offset_shift_eV": {"r2SCAN": null, "HSE06": null}}, {"relaxed_in": "r2SCAN", "place": "the first atomic layer of Si₀.₇₅Ge₀.₂₅", "sort": "in place of Ge", "height_over_the_boundary_A": 0.9, "neighbours": "3 Si at 2.53 to 2.57 Å and 1 Ge at 2.54 Å", "replaces_atom": 119, "counts_as_the_interface": true, "energy_eV": {"r2SCAN": 0.04}, "band_offset_shift_eV": {"r2SCAN": null}}, {"relaxed_in": "r2SCAN", "place": "the first atomic layer of Si₀.₇₅Ge₀.₂₅", "sort": "in place of Si", "height_over_the_boundary_A": 1.0, "neighbours": "3 Si at 2.52 to 2.57 Å and 1 Ge at 2.58 Å", "replaces_atom": 115, "counts_as_the_interface": true, "energy_eV": {"r2SCAN": 0.0, "HSE06": 0.01}, "band_offset_shift_eV": {"r2SCAN": null, "HSE06": null}}, {"relaxed_in": "r2SCAN", "place": "the second atomic layer of Si₀.₇₅Ge₀.₂₅", "sort": "in place of Si", "height_over_the_boundary_A": 2.9, "neighbours": "3 Si at 2.52 to 2.57 Å and 1 Ge at 2.57 Å", "replaces_atom": 123, "counts_as_the_interface": true, "energy_eV": {"r2SCAN": 0.0, "HSE06": 0.0}, "band_offset_shift_eV": {"r2SCAN": null, "HSE06": null}}, {"relaxed_in": "r2SCAN", "place": "the second atomic layer of Si₀.₇₅Ge₀.₂₅", "sort": "in place of Ge", "height_over_the_boundary_A": 3.0, "neighbours": "3 Si at 2.52 to 2.57 Å and 1 Ge at 2.54 Å", "replaces_atom": 125, "counts_as_the_interface": true, "energy_eV": {"r2SCAN": 0.01}, "band_offset_shift_eV": {"r2SCAN": null}}, {"relaxed_in": "r2SCAN", "place": "the interior of Si₀.₇₅Ge₀.₂₅", "sort": "in place of Ge", "height_over_the_boundary_A": 12.6, "neighbours": "3 Si at 2.51 to 2.57 Å and 1 Ge at 2.53 Å", "replaces_atom": 167, "counts_as_the_interface": false, "energy_eV": {"r2SCAN": 0.0}}, {"relaxed_in": "r2SCAN", "place": "the interior of Si₀.₇₅Ge₀.₂₅", "sort": "as an interstitial", "height_over_the_boundary_A": 12.7, "neighbours": "9 Si at 2.50 to 2.80 Å and 1 Ge at 2.51 Å", "counts_as_the_interface": false, "energy_eV": {"r2SCAN": -0.03}}, {"relaxed_in": "r2SCAN", "place": "the interior of Si₀.₇₅Ge₀.₂₅", "sort": "as an interstitial", "height_over_the_boundary_A": 12.7, "neighbours": "3 Ge at 2.52 to 2.80 Å and 7 Si at 2.52 to 2.81 Å", "counts_as_the_interface": false, "energy_eV": {"r2SCAN": -0.08}}, {"relaxed_in": "r2SCAN", "place": "the interior of Si₀.₇₅Ge₀.₂₅", "sort": "in place of Si", "height_over_the_boundary_A": 12.7, "neighbours": "3 Si at 2.52 to 2.56 Å and 1 Ge at 2.57 Å", "replaces_atom": 163, "counts_as_the_interface": false, "energy_eV": {"r2SCAN": -0.04, "HSE06": -0.04}}], "change_in_an_electrons_potential_energy": {"about": "In r²SCAN, with the dopant on that lowest site: the median over the other atoms in slices of 4 Å, against the deep atoms of Si.", "height_over_the_boundary_A": [-25, -21, -17, -13, -10, -6, -2, 2, 6, 10, 14, 18, 21, 25], "eV": [-0.02, -0.02, -0.01, 0.0, 0.01, 0.03, 0.05, 0.05, 0.02, -0.01, -0.03, -0.03, -0.03, -0.03]}, "why_null": ["For r²SCAN's shift, HSE06's shift, the shift over all sorts of site and a shift in sites: the doped cell has a partly filled band or bent bands, so that the shift depends on where it's read."], "structures": {"about": "Cartesian positions in Å, both relaxed in r²SCAN. The doped one has the lowest site at the interface, and began from PET-MAD's relaxed structure. Atoms count from 1.", "cell": [[9.4299, 0.0, 0.0], [3.1433, 8.8906, 0.0], [0.0, 0.0, 54.2579]], "boundary_z": 26.69, "clean": ["Si -0.015 0.019 0.723", "Si 6.272 4.464 0.723", "Si 7.082 6.674 0.694", "Si 0.796 2.229 0.694", "Si 7.061 -0.008 0.693", "Si 3.918 4.437 0.693", "Si 3.150 2.212 0.707", "Si 9.436 6.657 0.707", "Si 3.925 7.783 2.631", "Si 7.069 3.338 2.630", "Si 6.284 7.782 2.619", "Si 9.428 3.337 2.619", "Si 6.284 1.113 2.619", "Si 3.141 5.558 2.619", "Si 3.930 1.110 2.634", "Si 10.217 5.555 2.634", "Si 3.139 2.227 4.552", "Si 9.427 6.672 4.551", "Si 7.069 6.668 4.545", "Si 0.782 2.223 4.546", "Si 7.073 0.002 4.546", "Si 3.929 4.448 4.546", "Si 0.000 0.000 4.557", "Si 6.286 4.445 4.557", "Si 3.926 1.113 6.475", "Si 10.213 5.559 6.475", "Si 6.285 7.780 6.472", "Si 9.428 3.336 6.473", "Si 3.928 7.780 6.479", "Si 7.071 3.335 6.480", "Si 6.285 1.113 6.472", "Si 3.141 5.558 6.472", "Si -0.002 0.001 8.402", "Si 6.284 4.447 8.402", "Si 7.071 6.669 8.398", "Si 0.784 2.224 8.399", "Si 7.070 0.001 8.398", "Si 3.926 4.446 8.398", "Si 3.141 2.224 8.400", "Si 9.428 6.669 8.401", "Si 3.927 7.781 10.326", "Si 7.070 3.336 10.326", "Si 6.285 7.781 10.324", "Si 9.428 3.336 10.324", "Si 6.285 1.113 10.324", "Si 3.142 5.558 10.324", "Si 3.928 1.112 10.325", "Si 10.214 5.558 10.325", "Si 3.141 2.223 12.250", "Si 9.428 6.669 12.249", "Si 7.070 6.669 12.249", "Si 0.784 2.224 12.249", "Si 7.070 0.001 12.249", "Si 3.927 4.446 12.249", "Si -0.002 0.001 12.250", "Si 6.284 4.446 12.251", "Si 3.927 1.113 14.175", "Si 10.214 5.558 14.175", "Si 6.285 7.781 14.175", "Si 9.428 3.335 14.175", "Si 3.928 7.780 14.174", "Si 7.071 3.335 14.174", "Si 6.285 1.112 14.175", "Si 3.142 5.558 14.175", "Si -0.001 0.001 16.098", "Si 6.285 4.446 16.099", "Si 7.071 6.669 16.100", "Si 0.784 2.223 16.100", "Si 7.071 0.001 16.101", "Si 3.927 4.447 16.100", "Si 3.142 2.224 16.099", "Si 9.428 6.669 16.100", "Si 3.928 7.780 18.023", "Si 7.071 3.335 18.023", "Si 6.285 7.780 18.025", "Si 9.429 3.335 18.026", "Si 6.285 1.112 18.026", "Si 3.142 5.557 18.027", "Si 3.927 1.113 18.024", "Si 10.214 5.557 18.024", "Si 3.142 2.222 19.949", "Si 9.429 6.668 19.949", "Si 7.071 6.670 19.952", "Si 0.785 2.224 19.952", "Si 7.071 0.000 19.952", "Si 3.929 4.445 19.952", "Si -0.001 0.002 19.945", "Si 6.285 4.447 19.945", "Si 3.930 1.110 21.873", "Si 10.217 5.555 21.873", "Si 6.284 7.779 21.879", "Si 9.427 3.334 21.879", "Si 3.926 7.782 21.868", "Si 7.070 3.336 21.867", "Si 6.287 1.113 21.878", "Si 3.144 5.558 21.877", "Si 0.000 -0.002 23.793", "Si 6.287 4.443 23.793", "Si 7.073 6.667 23.804", "Si 0.787 2.222 23.804", "Si 7.071 0.000 23.804", "Si 3.929 4.446 23.805", "Si 3.141 2.227 23.791", "Si 9.427 6.672 23.791", "Si 3.941 7.763 25.700", "Si 7.084 3.317 25.700", "Si 6.295 7.789 25.729", "Si 9.438 3.343 25.729", "Si 6.274 1.107 25.730", "Si 3.131 5.552 25.730", "Si 3.920 1.123 25.716", "Si 10.207 5.568 25.717", "Si 3.149 2.214 27.658", "Si 9.435 6.659 27.658", "Si 7.085 6.703 27.667", "Si 0.799 2.258 27.667", "Si 7.035 -0.001 27.667", "Si 3.892 4.444 27.667", "Ge -0.014 0.020 27.631", "Ge 6.273 4.465 27.631", "Si 3.937 1.100 29.586", "Si 10.224 5.545 29.586", "Si 6.313 7.774 29.617", "Si 9.456 3.328 29.617", "Ge 3.931 7.776 29.623", "Ge 7.075 3.331 29.623", "Si 6.283 1.084 29.617", "Si 3.139 5.530 29.617", "Si -0.003 0.005 31.581", "Si 6.283 4.451 31.580", "Si 7.046 6.670 31.565", "Si 0.760 2.225 31.566", "Si 7.080 0.026 31.566", "Si 3.936 4.472 31.566", "Ge 3.138 2.232 31.533", "Ge 9.424 6.676 31.532", "Si 3.937 7.769 33.492", "Si 7.080 3.324 33.492", "Si 6.283 7.753 33.515", "Si 9.427 3.308 33.515", "Si 6.313 1.106 33.515", "Si 3.169 5.551 33.515", "Ge 3.934 1.104 33.529", "Ge 10.220 5.550 33.529", "Si 3.139 2.230 35.480", "Si 9.425 6.675 35.481", "Si 7.078 6.693 35.465", "Si 0.792 2.247 35.465", "Si 7.047 0.003 35.465", "Si 3.904 4.448 35.465", "Ge -0.004 0.006 35.440", "Ge 6.283 4.451 35.440", "Si 3.936 1.102 37.393", "Si 10.223 5.547 37.392", "Si 6.312 7.774 37.415", "Si 9.456 3.329 37.414", "Ge 3.933 7.771 37.436", "Ge 7.078 3.326 37.435", "Si 6.283 1.085 37.415", "Si 3.140 5.530 37.415", "Si -0.006 0.008 39.385", "Si 6.281 4.453 39.384", "Si 7.047 6.672 39.365", "Si 0.760 2.227 39.365", "Si 7.077 0.024 39.365", "Si 3.934 4.470 39.365", "Ge 3.139 2.228 39.342", "Ge 9.425 6.673 39.341", "Si 3.935 7.770 41.296", "Si 7.079 3.325 41.295", "Si 6.282 7.753 41.316", "Si 9.426 3.308 41.316", "Si 6.312 1.106 41.315", "Si 3.169 5.552 41.315", "Ge 3.934 1.104 41.338", "Ge 10.220 5.550 41.338", "Si 3.136 2.231 43.287", "Si 9.423 6.676 43.287", "Si 7.076 6.692 43.266", "Si 0.789 2.247 43.266", "Si 7.046 0.004 43.266", "Si 3.903 4.450 43.265", "Ge -0.005 0.005 43.245", "Ge 6.281 4.450 43.244", "Si 3.934 1.103 45.199", "Si 10.221 5.549 45.199", "Si 6.313 7.775 45.215", "Si 9.456 3.330 45.215", "Ge 3.934 7.772 45.240", "Ge 7.077 3.327 45.240", "Si 6.281 1.086 45.216", "Si 3.138 5.531 45.215", "Si -0.008 0.010 47.188", "Si 6.279 4.455 47.188", "Si 7.047 6.672 47.166", "Si 0.760 2.227 47.166", "Si 7.076 0.025 47.165", "Si 3.932 4.470 47.165", "Ge 3.139 2.228 47.151", "Ge 9.426 6.673 47.151", "Si 3.932 7.773 49.100", "Si 7.076 3.328 49.100", "Si 6.279 7.753 49.114", "Si 9.423 3.308 49.114", "Si 6.313 1.108 49.114", "Si 3.170 5.553 49.114", "Ge 3.935 1.102 49.148", "Ge 10.222 5.549 49.149", "Si 3.134 2.234 51.095", "Si 9.420 6.680 51.095", "Si 7.074 6.695 51.063", "Si 0.788 2.250 51.063", "Si 7.045 0.005 51.064", "Si 3.902 4.451 51.064", "Ge -0.003 0.003 51.057", "Ge 6.283 4.449 51.057", "Si 3.921 1.121 53.023", "Si 10.208 5.566 53.023", "Si 6.323 7.781 53.014", "Si 9.467 3.336 53.014", "Ge 3.941 7.761 53.052", "Ge 7.085 3.316 53.051", "Si 6.271 1.078 53.013", "Si 3.128 5.523 53.013"], "doped": ["Si -0.012 0.034 0.692", "Si 6.274 4.479 0.692", "Si 7.084 6.689 0.663", "Si 0.798 2.244 0.663", "Si 7.064 0.007 0.663", "Si 3.921 4.452 0.663", "Si 3.151 2.229 0.677", "Si 9.437 6.674 0.677", "Si 3.930 7.800 2.596", "Si 7.074 3.354 2.596", "Si 6.288 7.799 2.584", "Si 9.432 3.354 2.584", "Si 6.288 1.131 2.584", "Si 3.145 5.576 2.584", "Si 3.934 1.126 2.598", "Si 10.221 5.571 2.598", "Si 3.146 2.245 4.512", "Si 9.433 6.690 4.512", "Si 7.076 6.686 4.507", "Si 0.789 2.241 4.508", "Si 7.079 0.020 4.507", "Si 3.936 4.466 4.507", "Si 0.005 0.019 4.518", "Si 6.292 4.464 4.518", "Si 3.936 1.133 6.432", "Si 10.223 5.578 6.432", "Si 6.293 7.801 6.429", "Si 9.437 3.356 6.430", "Si 3.937 7.799 6.437", "Si 7.080 3.354 6.437", "Si 6.293 1.133 6.430", "Si 3.150 5.578 6.430", "Si 0.009 0.024 8.356", "Si 6.295 4.469 8.356", "Si 7.083 6.690 8.351", "Si 0.796 2.245 8.353", "Si 7.082 0.022 8.352", "Si 3.939 4.467 8.352", "Si 3.153 2.246 8.354", "Si 9.439 6.691 8.354", "Si 3.942 7.803 10.276", "Si 7.085 3.357 10.276", "Si 6.298 7.804 10.272", "Si 9.442 3.358 10.275", "Si 6.298 1.136 10.274", "Si 3.155 5.581 10.274", "Si 3.942 1.135 10.275", "Si 10.229 5.580 10.275", "Si 3.159 2.249 12.196", "Si 9.446 6.694 12.196", "Si 7.089 6.693 12.191", "Si 0.802 2.248 12.197", "Si 7.089 0.025 12.196", "Si 3.946 4.470 12.195", "Si 0.016 0.026 12.197", "Si 6.303 4.471 12.197", "Si 3.950 1.138 14.117", "Si 10.237 5.583 14.117", "Si 6.307 7.807 14.111", "Si 9.450 3.362 14.119", "Si 3.950 7.806 14.117", "Si 7.094 3.360 14.117", "Si 6.307 1.139 14.118", "Si 3.164 5.585 14.118", "Si 0.023 0.030 16.039", "Si 6.311 4.474 16.038", "Si 7.098 6.696 16.029", "Si 0.811 2.251 16.042", "Si 7.097 0.028 16.040", "Si 3.955 4.474 16.039", "Si 3.167 2.253 16.039", "Si 9.454 6.697 16.039", "Si 3.956 7.809 17.959", "Si 7.100 3.361 17.960", "Si 6.313 7.810 17.946", "Si 9.457 3.364 17.966", "Si 6.313 1.141 17.963", "Si 3.171 5.587 17.961", "Si 3.956 1.141 17.960", "Si 10.245 5.586 17.960", "Si 3.173 2.255 19.883", "Si 9.460 6.698 19.882", "Si 7.103 6.697 19.859", "Si 0.816 2.252 19.889", "Si 7.100 0.030 19.887", "Si 3.959 4.477 19.885", "Si 0.026 0.032 19.881", "Si 6.315 4.476 19.879", "Si 3.958 1.141 21.803", "Si 10.249 5.585 21.804", "Si 6.313 7.811 21.769", "Si 9.459 3.365 21.814", "Si 3.957 7.814 21.801", "Si 7.104 3.363 21.801", "Si 6.315 1.142 21.813", "Si 3.176 5.591 21.809", "Si 0.030 0.036 23.728", "Si 6.326 4.473 23.724", "Si 7.102 6.701 23.677", "Si 0.813 2.258 23.744", "Si 7.102 0.022 23.735", "Si 3.972 4.473 23.727", "Si 3.168 2.262 23.722", "Si 9.456 6.697 23.721", "Si 3.978 7.805 25.633", "Si 7.107 3.335 25.636", "Si 6.334 7.813 25.590", "Si 9.463 3.375 25.676", "Si 6.298 1.129 25.658", "Si 3.180 5.598 25.639", "Si 3.946 1.155 25.644", "Si 10.268 5.590 25.635", "Si 3.174 2.286 27.573", "Si 9.484 6.668 27.567", "Si 7.161 6.710 27.449", "Si 0.820 2.286 27.619", "Si 7.044 0.026 27.607", "Si 3.912 4.520 27.597", "Ge 0.009 0.041 27.581", "Ge 6.297 4.495 27.569", "Si 4.006 1.326 29.516", "Si 10.194 5.567 29.545", "Mg 6.369 7.772 29.595", "Si 9.473 3.340 29.579", "Ge 3.803 7.793 29.618", "Ge 7.095 3.385 29.587", "Si 6.313 1.118 29.575", "Si 3.121 5.534 29.586", "Si -0.047 0.012 31.578", "Si 6.277 4.413 31.597", "Si 7.032 6.603 31.735", "Si 0.744 2.229 31.537", "Si 7.032 0.042 31.560", "Si 3.927 4.497 31.557", "Ge 3.127 2.245 31.520", "Ge 9.402 6.679 31.518", "Si 3.918 7.781 33.493", "Si 7.064 3.287 33.502", "Si 6.266 7.740 33.592", "Si 9.413 3.309 33.494", "Si 6.280 1.087 33.530", "Si 3.164 5.563 33.516", "Ge 3.907 1.099 33.522", "Ge 10.217 5.551 33.521", "Si 3.118 2.231 35.473", "Si 9.407 6.665 35.479", "Si 7.060 6.693 35.528", "Si 0.773 2.253 35.454", "Si 7.027 -0.012 35.472", "Si 3.893 4.446 35.461", "Ge -0.026 0.013 35.439", "Ge 6.271 4.450 35.436", "Si 3.915 1.104 37.390", "Si 10.207 5.542 37.390", "Si 6.293 7.777 37.456", "Si 9.437 3.328 37.406", "Ge 3.916 7.775 37.434", "Ge 7.059 3.323 37.433", "Si 6.261 1.083 37.412", "Si 3.124 5.532 37.408", "Si -0.026 0.010 39.380", "Si 6.263 4.454 39.381", "Si 7.031 6.671 39.389", "Si 0.743 2.226 39.357", "Si 7.058 0.026 39.362", "Si 3.917 4.474 39.360", "Ge 3.120 2.235 39.336", "Ge 9.409 6.675 39.337", "Si 3.918 7.775 41.290", "Si 7.061 3.327 41.289", "Si 6.264 7.758 41.326", "Si 9.408 3.312 41.304", "Si 6.294 1.110 41.309", "Si 3.153 5.557 41.308", "Ge 3.917 1.108 41.330", "Ge 10.206 5.551 41.330", "Si 3.122 2.237 43.276", "Si 9.409 6.681 43.277", "Si 7.063 6.698 43.267", "Si 0.775 2.253 43.254", "Si 7.031 0.008 43.257", "Si 3.889 4.454 43.256", "Ge -0.021 0.013 43.235", "Ge 6.267 4.458 43.235", "Si 3.922 1.111 45.187", "Si 10.210 5.556 45.186", "Si 6.300 7.784 45.210", "Si 9.444 3.338 45.201", "Ge 3.922 7.779 45.227", "Ge 7.066 3.332 45.226", "Si 6.268 1.093 45.203", "Si 3.126 5.539 45.202", "Si -0.017 0.019 47.171", "Si 6.271 4.464 47.171", "Si 7.038 6.681 47.154", "Si 0.751 2.236 47.148", "Si 7.067 0.034 47.149", "Si 3.925 4.480 47.149", "Ge 3.128 2.239 47.135", "Ge 9.415 6.684 47.135", "Si 3.926 7.785 49.081", "Si 7.069 3.339 49.081", "Si 6.272 7.764 49.097", "Si 9.416 3.319 49.094", "Si 6.306 1.120 49.095", "Si 3.163 5.566 49.095", "Ge 3.928 1.113 49.127", "Ge 10.215 5.558 49.127", "Si 3.130 2.247 51.071", "Si 9.417 6.692 51.071", "Si 7.072 6.707 51.042", "Si 0.786 2.262 51.040", "Si 7.041 0.017 51.040", "Si 3.898 4.463 51.040", "Ge -0.008 0.017 51.034", "Ge 6.279 4.462 51.034", "Si 3.920 1.135 52.996", "Si 10.207 5.580 52.996", "Si 6.321 7.796 52.987", "Si 9.465 3.351 52.986", "Ge 3.941 7.774 53.023", "Ge 7.084 3.328 53.023", "Si 6.270 1.092 52.986", "Si 3.127 5.537 52.986"]}, "notes_on_the_results": {"warnings": ["Inside Si, r²SCAN puts Mg 0.23 eV lower as an interstitial, so the main value from there isn't counted from its lowest site."]}, "run_times": ["r²SCAN relaxation in our DFT code, 38 runs (224 to 225 atoms): 134 to 1,106 s each on 16 vCPUs (AMD EPYC, Intel Xeon).", "search of the dopant's sites with the learned potential PET-MAD (224 atoms): 549 s on 16 vCPUs (Intel Xeon).", "r²SCAN single point in our DFT code, 18 runs (2 to 225 atoms): 4 to 434 s each on 16 vCPUs (AMD EPYC, Intel Xeon).", "r²SCAN single point in our DFT code, 24 runs (224 to 225 atoms): 190 to 459 s each on 32 vCPUs (AMD EPYC).", "run in our DFT code that needed a larger machine, 12 runs (224 to 225 atoms): 287 to 543 s each on 16 vCPUs (AMD EPYC, Intel Xeon).", "r²SCAN relaxation in our DFT code, 8 runs (224 atoms): 277 to 524 s each on 32 vCPUs (AMD EPYC).", "r²SCAN single point in our DFT code, 8 runs (224 atoms): 499 to 1,566 s each on 60 vCPUs (AMD EPYC, Intel Xeon).", "HSE06 single point in our DFT code, 12 runs (224 to 225 atoms): 109 to 571 s each on 32 vCPUs (AMD EPYC).", "HSE06 single point in our DFT code (2 atoms): 7 s on 16 vCPUs (AMD EPYC).", "r²SCAN band edges of a bulk crystal in our DFT code, 4 runs (2 to 8 atoms): 4 to 16 s each on 16 vCPUs (AMD EPYC).", "HSE06 single point in our DFT code (224 atoms): 514 s on 60 vCPUs (Intel Xeon).", "HSE06 band edges of a bulk crystal in our DFT code, 2 runs (2 to 8 atoms): 6 to 18 s each on 16 vCPUs (AMD EPYC)."]}